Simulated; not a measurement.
{"formula": "MgTlSb", "space_group": "Pnma", "property": "band gap under pressure", "method": {"name": "r²SCAN+rVV10, from cells of slightly less and more volume with the shape and atoms relaxed, at 0 K", "program": "dft", "known_error": "In our tests of r²SCAN on nine mostly stiff crystals without moments, the gap's dE/d ln V was on average 1.0 eV from the measured one and its dE/dP 7 meV per GPa, though a soft crystal's error per GPa can be many times that."}, "notes": ["The slopes leave out spin–orbit coupling, which can change them.", "The remaining notes are on the crystal's structure and ground state.", "Without spin–orbit coupling, a narrow gap in r²SCAN+rVV10 of a compound of Sb, Te, Hg or Tl can be too wide as well as too narrow.", "With spin–orbit coupling a gap in r²SCAN+rVV10 is usually too narrow, so it needn't be nearer the real one than the gap without."], "structure": {"cell": {"a": 8.918, "b": 4.811, "c": 7.897}, "sites": [["Mg", "4c", 0.1373, 0.25, 0.0731], ["Tl", "4c", 0.0239, 0.25, 0.6477], ["Sb", "4c", 0.313, 0.25, 0.3763]], "relaxed_in": "r²SCAN+rVV10", "starting_structure": "a calculated one from the Open Quantum Materials Database"}, "values": {"gap_slope_with_pressure_meV_per_GPa": -53.6, "gap_slope_with_log_volume_eV": 2.0, "least_direct_gap_slope_with_log_volume_eV": 1.12, "hydrostatic_bulk_modulus_GPa": 37.3}, "ground_state": {"method": "r²SCAN+rVV10", "program": "dft", "energy_above_hull_meV_per_atom": 0, "band_gap_eV": 0.59, "band_gap_with_spin_orbit_eV": 0.36, "magnetic_order": "none"}, "notes_on_the_results": {"notes": ["With 2% less and more volume (steps of 0.02 in ln V), and the shape and atoms relaxed, the pressure changes by +0.78 and −0.71 GPa, which is a bulk modulus of 37.3 GPa. Each 1% of volume changes a by 0.42%, b by 0.28% and c by 0.30%.", "The r²SCAN+rVV10 gap changes by −41 meV when squeezed and by +39 meV when stretched, so dE/d ln V is 2.00 eV and dE/dP is −53.6 meV per GPa.", "The least direct gap changes by −24 meV when squeezed and by +21 meV when stretched, so its dE/d ln V is 1.12 eV and its dE/dP is −30.0 meV per GPa."]}, "run_times": {"this_property": ["r²SCAN+rVV10 relaxation in a fixed cell, 6 runs (12 atoms, 128 k-points): from 10 s (1 step) to 57 s (4 steps) on 16 vCPUs (Intel Xeon), summing to 2.2 min.", "r²SCAN+rVV10 single point with band energies, 3 runs (12 atoms, 72 k-points): from 8 s (bands at 42 k-points) to 10 s (bands at 31 k-points) on 16 vCPUs (Intel Xeon), summing to 28 s.", "Together these used 43 vCPU-minutes."]}}